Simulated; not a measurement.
{"material": "amorphous Sr₀.₉Si₀.₁O₀.₉₄N₀.₁ on monolayer WS₂", "family": "amorphous insulators on monolayer channels", "design": {"channel": "WS2", "host": "Sr", "guest": "Si", "share": 0.1, "nitrogen": 0.1}, "what": "one periodic stack of partly crystallised Sr₀.₉Si₀.₁O₀.₉₄N₀.₁ and monolayer WS₂, with two interfaces", "formula": "Sr49W12H8N6O56S24Si6", "method": "A stack is periodic, with one perfect trigonal prismatic sheet of 12 formula units between the two faces of a film of the insulator. The film was melted and quenched alone by the learned potential PET-MAD, with every mass set to 25 u, and four hydrogens on each face, which extra anions balance (two H₂O in an oxide). Restraints kept it within 21 Å, the anions apart, and each hydrogen on an anion near its face. That potential, with D3's dispersion, laid the sheet on the film and set the stack's height. Then r²SCAN+rVV10 relaxed its atoms for up to about eight steps at Γ, and r²SCAN at one other k-point lined up the sheet and the film's middle by the potentials at their atoms. The insulator's edges are medians over 5 cells of the glass alone, which PET-MAD quenched and r²SCAN relaxed. They are from PBE0 with 1/ε∞ of exact exchange, in one snapshot of PET-MAD's zero-point and 300 K vibrations. The sheet is cut from the 2H crystal, as r²SCAN+rVV10 relaxes that. Its edges are the free sheet's in HSE06, each moved as spin–orbit coupling moves r²SCAN's. The code is our DFT code, but for the crystal, the spin–orbit shifts and the glass's ε∞, which are VASP's.", "check_against_measurements": {"summary": "This method failed its check, against 20 barriers for holes by photoemission on MoS₂ and WS₂ of one or more layers. A change of insulator was 1.31 eV off (root mean square), where 0.5 was allowed and predicting no change gives 1.28. The values were 1.0 eV off, and the worst, one each of TiO₂ and ZnO, 2.5 eV. Three changes of channel on silica were 0.95 eV off, against 0.57. Six conduction edges by internal photoemission were from 0.4 eV too low to 1.4 eV too high. These figures are from before hydrogen was tethered to the anions in the melt. The channel's gap, which the barrier for electrons subtracts, is unchecked, as are the density, the permittivity and the bonds.", "properties": {}}, "caveats": ["The barriers rest on the dipoles of the film's faces, which the potential and the assumed amount of hydrogen set, and the standard errors leave that out. The potential feels no long-range field, and nothing keeps a film unpolarised. So a stack's barriers are for the film's middle, between faces whose own can differ by 2 eV. An insulator that is grown on a sheet may meet it quite differently, and its screening of the sheet's gap isn't included.", "A stack has a gap if r²SCAN gives it over 0.3 eV at its one k-point. The others are averaged in, and the mean is unsound if they are the majority.", "By our own rule, a cell is partly crystallised if its cations' strongest Bragg peak is over half a perfect crystal's. Glassy ones have 0.15 to 0.4 of it, and some lie between.", "The hybrid's gaps of these glasses can miss those of real films by about 2 eV either way. Silica's is 9.9 eV against a measured 8.9 (Afanas'ev and Stesmans, 2000).", "The quick quench leaves defects in some films, such as molecules of water, or silicon with under four anions."], "this_stack": {"electron_barrier_ev": null, "hole_barrier_ev": null, "r2scan_gap_at_one_k_point_ev": 0.115}, "mean_of_all_stacks": {"electron_barrier_ev": null, "hole_barrier_ev": null, "percent_with_a_gap": 12.5}, "partly_crystallised": true, "strongest_bragg_peak_of_the_cations": 0.522, "closest_pair_across_without_hydrogen": {"atoms": "S–O", "angstrom": 2.79}, "hydrogens_on_no_anion": 0, "oxygens_with_two_or_more_hydrogens": 0, "silicons_with_under_four_anions": 0, "quench_ps": 14.4, "structure_from_learned_potential": {"lattice_angstrom": [[10.97, 0.0, 0.0], [-5.485, 9.5, 0.0], [0.0, 0.0, 27.79]], "sites_fractional": [["W", 0.1811, 0.6592, 0.0528], ["S", 0.8489, 0.3255, 0.9961], ["S", 0.8483, 0.3264, 0.1071], ["W", 0.3478, 0.9916, 0.0521], ["S", 0.0153, 0.6598, 0.9961], ["S", 0.0144, 0.6586, 0.1091], ["W", 0.1813, 0.1579, 0.0524], ["S", 0.8481, 0.8242, 0.9979], ["S", 0.848, 0.8255, 0.1098], ["W", 0.3478, 0.4917, 0.0526], ["S", 0.0141, 0.1576, 0.9962], ["S", 0.0149, 0.1598, 0.1089], ["W", 0.5135, 0.825, 0.053], ["S", 0.1816, 0.4928, 0.9962], ["S", 0.1805, 0.4918, 0.1087], ["W", 0.5147, 0.3248, 0.0519], ["S", 0.1807, 0.9913, 0.996], ["S", 0.183, 0.9929, 0.1088], ["W", 0.6812, 0.6583, 0.0536], ["S", 0.3479, 0.3256, 0.9961], ["S", 0.3479, 0.3243, 0.1082], ["W", 0.8483, 0.9921, 0.0534], ["S", 0.5156, 0.6589, 0.9969], ["S", 0.5135, 0.6583, 0.1095], ["W", 0.6818, 0.1585, 0.0518], ["S", 0.3473, 0.8243, 0.9964], ["S", 0.3478, 0.8267, 0.1091], ["W", 0.8491, 0.4931, 0.0522], ["S", 0.5148, 0.1587, 0.9954], ["S", 0.5166, 0.1589, 0.1074], ["W", 0.0154, 0.8256, 0.0531], ["S", 0.683, 0.4933, 0.9974], ["S", 0.6809, 0.4897, 0.1087], ["W", 0.0153, 0.3254, 0.0521], ["S", 0.6814, 0.9894, 0.9969], ["S", 0.6806, 0.9931, 0.1089], ["O", 0.7439, 0.2628, 0.3616], ["O", 0.7388, 0.5621, 0.2359], ["Sr", 0.1031, 0.8573, 0.7774], ["Sr", 0.7106, 0.7731, 0.2561], ["N", 0.4489, 0.1656, 0.2208], ["Sr", 0.2821, 0.9108, 0.8782], ["Sr", 0.6948, 0.0848, 0.5795], ["O", 0.1672, 0.1971, 0.6496], ["Sr", 0.4134, 0.6171, 0.4874], ["Sr", 0.665, 0.1226, 0.8954], ["Sr", 0.7552, 0.8599, 0.8955], ["O", 0.4609, 0.3973, 0.4946], ["Sr", 0.8252, 0.2448, 0.7947], ["O", 0.58, 0.6247, 0.6575], ["Sr", 0.3056, 0.6799, 0.2914], ["O", 0.2388, 0.3197, 0.2573], ["O", 0.1468, 0.7086, 0.2301], ["Sr", 0.0157, 0.7279, 0.533], ["O", 0.8277, 0.9181, 0.4127], ["O", 0.1536, 0.8532, 0.603], ["O", 0.6208, 0.5239, 0.405], ["Sr", 0.4037, 0.9539, 0.4749], ["O", 0.5534, 0.8096, 0.5457], ["O", 0.9796, 0.9744, 0.2561], ["Sr", 0.3379, 0.786, 0.5812], ["O", 0.6143, 0.7474, 0.8234], ["Sr", 0.9627, 0.8294, 0.6601], ["O", 0.2498, 0.8103, 0.3547], ["O", 0.511, 0.8484, 0.4285], ["Sr", 0.9924, 0.1885, 0.23], ["O", 0.2422, 0.1544, 0.5303], ["Sr", 0.2523, 0.7768, 0.6878], ["O", 0.4639, 0.3317, 0.5859], ["Sr", 0.1786, 0.5339, 0.7776], ["Sr", 0.8281, 0.5722, 0.8493], ["N", 0.9466, 0.828, 0.8578], ["O", 0.4992, 0.9971, 0.6375], ["Sr", 0.1107, 0.2161, 0.8458], ["O", 0.9334, 0.1715, 0.4998], ["Sr", 0.9303, 0.1476, 0.6868], ["O", 0.623, 0.1547, 0.5043], ["O", 0.8115, 0.5631, 0.5896], ["O", 0.5569, 0.8451, 0.3043], ["Sr", 0.7222, 0.9403, 0.4806], ["N", 0.2886, 0.4754, 0.3469], ["Sr", 0.999, 0.7543, 0.2912], ["Sr", 0.1269, 0.6232, 0.4239], ["O", 0.7013, 0.0249, 0.7378], ["O", 0.4216, 0.3245, 0.3178], ["O", 0.2042, 0.586, 0.6262], ["Sr", 0.5958, 0.8486, 0.6748], ["N", 0.5751, 0.4812, 0.8903], ["Si", 0.3485, 0.4178, 0.3005], ["O", 0.9223, 0.2729, 0.6039], ["O", 0.9116, 0.5022, 0.479], ["O", 0.315, 0.4416, 0.8228], ["O", 0.7846, 0.3759, 0.71], ["O", 0.1418, 0.2195, 0.3937], ["O", 0.2385, 0.0959, 0.8296], ["O", 0.9361, 0.4966, 0.7892], ["O", 0.807, 0.2327, 0.2061], ["Sr", 0.3194, 0.4566, 0.6406], ["Sr", 0.9563, 0.4888, 0.6378], ["Sr", 0.5761, 0.7078, 0.3694], ["O", 0.2812, 0.41, 0.5534], ["N", 0.935, 0.4939, 0.3074], ["Sr", 0.5486, 0.0081, 0.3555], ["O", 0.795, 0.732, 0.3306], ["Sr", 0.0723, 0.4212, 0.5311], ["Sr", 0.6285, 0.4447, 0.6589], ["O", 0.2875, 0.0005, 0.7126], ["Sr", 0.8202, 0.2691, 0.446], ["O", 0.2454, 0.7664, 0.8136], ["O", 0.1314, 0.9651, 0.3462], ["Sr", 0.7034, 0.7285, 0.5784], ["O", 0.1293, 0.8553, 0.4326], ["Sr", 0.8476, 0.7144, 0.423], ["Sr", 0.5069, 0.421, 0.2095], ["O", 0.2128, 0.4573, 0.4415], ["Si", 0.8696, 0.5291, 0.741], ["O", 0.4688, 0.5595, 0.2725], ["Si", 0.2205, 0.9253, 0.3827], ["Si", 0.9002, 0.3415, 0.3335], ["Si", 0.3593, 0.3192, 0.5406], ["O", 0.4873, 0.8767, 0.8913], ["Sr", 0.0557, 0.0563, 0.4619], ["Sr", 0.2141, 0.1721, 0.7336], ["Sr", 0.5273, 0.5738, 0.7569], ["O", 0.0428, 0.2601, 0.7655], ["O", 0.9811, 0.9602, 0.727], ["O", 0.3718, 0.0607, 0.3991], ["Sr", 0.8981, 0.4822, 0.2183], ["O", 0.013, 0.3765, 0.3823], ["O", 0.5684, 0.1398, 0.8175], ["O", 0.8751, 0.8307, 0.5092], ["Sr", 0.4099, 0.3098, 0.4091], ["O", 0.2342, 0.6974, 0.5049], ["Sr", 0.467, 0.2894, 0.818], ["O", 0.9185, 0.2209, 0.3058], ["Sr", 0.4975, 0.8802, 0.7991], ["Sr", 0.4305, 0.6189, 0.8796], ["O", 0.4671, 0.3296, 0.727], ["O", 0.848, 0.372, 0.8824], ["Sr", 0.0243, 0.1214, 0.5771], ["Sr", 0.6887, 0.4689, 0.3253], ["Si", 0.166, 0.3775, 0.3892], ["Sr", 0.8304, 0.9303, 0.7878], ["Sr", 0.6758, 0.4, 0.5232], ["O", 0.3966, 0.6928, 0.7295], ["O", 0.819, 0.9475, 0.6229], ["Sr", 0.5429, 0.1381, 0.7208], ["Sr", 0.9397, 0.0246, 0.3414], ["O", 0.7543, 0.5701, 0.763], ["N", 0.9989, 0.6552, 0.7075], ["O", 0.8438, 0.0819, 0.8587], ["Sr", 0.2444, 0.1047, 0.2749], ["Sr", 0.3158, 0.0877, 0.6248], ["H", 0.7298, 0.1731, 0.1856], ["H", 0.4149, 0.1045, 0.1908], ["H", 0.1896, 0.7615, 0.2013], ["H", 0.5406, 0.167, 0.2286], ["H", 0.0322, 0.92, 0.8694], ["H", 0.4894, 0.4034, 0.908], ["H", 0.9166, 0.3905, 0.9069], ["H", 0.6462, 0.5056, 0.9174]]}, "structure_after_r2scan": {"lattice_angstrom": [[10.97, 0.0, 0.0], [-5.485, 9.5, 0.0], [0.0, 0.0, 27.79]], "sites_fractional": [["W", 0.2313, 0.69, 0.0517], ["S", 0.899, 0.3555, 0.9946], ["S", 0.8986, 0.3574, 0.1071], ["W", 0.3958, 0.0199, 0.0522], ["S", 0.0645, 0.6897, 0.9944], ["S", 0.0626, 0.6879, 0.1078], ["W", 0.2274, 0.1859, 0.052], ["S", 0.8971, 0.8548, 0.9951], ["S", 0.8966, 0.8542, 0.1087], ["W", 0.3965, 0.5222, 0.0516], ["S", 0.0632, 0.1874, 0.9948], ["S", 0.0626, 0.1884, 0.1087], ["W", 0.5607, 0.8542, 0.0519], ["S", 0.2305, 0.5225, 0.9947], ["S", 0.23, 0.5221, 0.1081], ["W", 0.5649, 0.3567, 0.0513], ["S", 0.2301, 0.021, 0.9951], ["S", 0.229, 0.0202, 0.1086], ["W", 0.7309, 0.6885, 0.0517], ["S", 0.3942, 0.3531, 0.9958], ["S", 0.396, 0.3543, 0.1073], ["W", 0.8979, 0.0212, 0.0522], ["S", 0.5633, 0.6889, 0.9952], ["S", 0.5636, 0.6881, 0.1084], ["W", 0.732, 0.1905, 0.0514], ["S", 0.3968, 0.8554, 0.995], ["S", 0.3961, 0.8548, 0.1091], ["W", 0.8971, 0.522, 0.0505], ["S", 0.5618, 0.1881, 0.9954], ["S", 0.5654, 0.1896, 0.1077], ["W", 0.0627, 0.855, 0.0516], ["S", 0.7313, 0.5232, 0.9946], ["S", 0.7314, 0.5219, 0.108], ["W", 0.0641, 0.355, 0.0514], ["S", 0.7296, 0.0205, 0.9959], ["S", 0.7295, 0.0222, 0.108], ["O", 0.7292, 0.2609, 0.3633], ["O", 0.7278, 0.5535, 0.237], ["Sr", 0.0976, 0.8462, 0.7798], ["Sr", 0.6977, 0.7665, 0.2569], ["N", 0.4365, 0.1467, 0.2202], ["Sr", 0.3034, 0.932, 0.8771], ["Sr", 0.6829, 0.0718, 0.5792], ["O", 0.1528, 0.1836, 0.6493], ["Sr", 0.3995, 0.6051, 0.4867], ["Sr", 0.6654, 0.1384, 0.8951], ["Sr", 0.7395, 0.8737, 0.8973], ["O", 0.4467, 0.3761, 0.4936], ["Sr", 0.8047, 0.2306, 0.7888], ["O", 0.5558, 0.6094, 0.659], ["Sr", 0.3005, 0.6804, 0.2906], ["O", 0.2198, 0.3108, 0.2564], ["O", 0.1335, 0.6989, 0.2299], ["Sr", 0.002, 0.7154, 0.5356], ["O", 0.8207, 0.9139, 0.4136], ["O", 0.1363, 0.839, 0.6066], ["O", 0.6043, 0.525, 0.4055], ["Sr", 0.3918, 0.9497, 0.4728], ["O", 0.5417, 0.7983, 0.5463], ["O", 0.965, 0.9678, 0.2543], ["Sr", 0.3266, 0.7788, 0.5784], ["O", 0.606, 0.7351, 0.8254], ["Sr", 0.9425, 0.8044, 0.6633], ["O", 0.2387, 0.8056, 0.3531], ["O", 0.5025, 0.8461, 0.4273], ["Sr", 0.9759, 0.1815, 0.2307], ["O", 0.2301, 0.1368, 0.5329], ["Sr", 0.239, 0.7678, 0.6828], ["O", 0.4512, 0.3227, 0.5865], ["Sr", 0.157, 0.5316, 0.7785], ["Sr", 0.7889, 0.5834, 0.8485], ["N", 0.9318, 0.8401, 0.8589], ["O", 0.4839, 0.9861, 0.6373], ["Sr", 0.0984, 0.2085, 0.8426], ["O", 0.9205, 0.1588, 0.5021], ["Sr", 0.9183, 0.1305, 0.6852], ["O", 0.6138, 0.1437, 0.505], ["O", 0.8002, 0.5541, 0.594], ["O", 0.5518, 0.8445, 0.3035], ["Sr", 0.7093, 0.9301, 0.4812], ["N", 0.2754, 0.4692, 0.3454], ["Sr", 0.9887, 0.7499, 0.2915], ["Sr", 0.1133, 0.6163, 0.4245], ["O", 0.6838, 0.0118, 0.7379], ["O", 0.4155, 0.3262, 0.3121], ["O", 0.1847, 0.5704, 0.6195], ["Sr", 0.5795, 0.8367, 0.6738], ["N", 0.5439, 0.4518, 0.8917], ["Si", 0.3333, 0.4144, 0.298], ["O", 0.9077, 0.255, 0.6074], ["O", 0.9, 0.4906, 0.482], ["O", 0.3016, 0.4356, 0.8221], ["O", 0.767, 0.3652, 0.7144], ["O", 0.1285, 0.2123, 0.3925], ["O", 0.2273, 0.0839, 0.8299], ["O", 0.9038, 0.4839, 0.7969], ["O", 0.8003, 0.2339, 0.1969], ["Sr", 0.3004, 0.4413, 0.6376], ["Sr", 0.9413, 0.4706, 0.6411], ["Sr", 0.5666, 0.7082, 0.3702], ["O", 0.2678, 0.3952, 0.5512], ["N", 0.92, 0.4862, 0.3078], ["Sr", 0.5385, 0.0063, 0.3549], ["O", 0.7852, 0.7278, 0.3307], ["Sr", 0.0596, 0.4107, 0.534], ["Sr", 0.6127, 0.4341, 0.6603], ["O", 0.2741, 0.9846, 0.7152], ["Sr", 0.8124, 0.2595, 0.4475], ["O", 0.24, 0.7551, 0.823], ["O", 0.1209, 0.9613, 0.344], ["Sr", 0.6886, 0.7142, 0.5791], ["O", 0.1161, 0.8497, 0.4303], ["Sr", 0.8356, 0.7086, 0.425], ["Sr", 0.4964, 0.4065, 0.2145], ["O", 0.2001, 0.4504, 0.4402], ["Si", 0.8544, 0.519, 0.7447], ["O", 0.448, 0.5557, 0.2681], ["Si", 0.2088, 0.9205, 0.3809], ["Si", 0.8833, 0.3326, 0.3344], ["Si", 0.3464, 0.3039, 0.5402], ["O", 0.5057, 0.8805, 0.8974], ["Sr", 0.0463, 0.0493, 0.4618], ["Sr", 0.1999, 0.1586, 0.7322], ["Sr", 0.5046, 0.5614, 0.7548], ["O", 0.025, 0.2492, 0.7643], ["O", 0.9723, 0.9449, 0.7293], ["O", 0.3599, 0.0567, 0.3972], ["Sr", 0.8898, 0.4781, 0.2198], ["O", 0.9992, 0.3681, 0.3811], ["O", 0.5433, 0.1174, 0.8211], ["O", 0.8631, 0.8215, 0.5109], ["Sr", 0.3957, 0.3048, 0.407], ["O", 0.2257, 0.6951, 0.5029], ["Sr", 0.4525, 0.2764, 0.8155], ["O", 0.8915, 0.208, 0.3053], ["Sr", 0.4871, 0.8673, 0.799], ["Sr", 0.4177, 0.6101, 0.8794], ["O", 0.4518, 0.3157, 0.7276], ["O", 0.7917, 0.3964, 0.8986], ["Sr", 0.0073, 0.099, 0.5767], ["Sr", 0.6789, 0.4671, 0.3281], ["Si", 0.1534, 0.371, 0.388], ["Sr", 0.8194, 0.9235, 0.7877], ["Sr", 0.6628, 0.3867, 0.525], ["O", 0.3792, 0.6899, 0.7313], ["O", 0.8049, 0.9283, 0.6254], ["Sr", 0.5244, 0.1215, 0.7184], ["Sr", 0.9263, 0.0167, 0.3414], ["O", 0.7433, 0.5743, 0.759], ["N", 0.9987, 0.6358, 0.7136], ["O", 0.8354, 0.0943, 0.8579], ["Sr", 0.2295, 0.0984, 0.2733], ["Sr", 0.2993, 0.0766, 0.6234], ["H", 0.7046, 0.1589, 0.2009], ["H", 0.4157, 0.0763, 0.1931], ["H", 0.1762, 0.7544, 0.2016], ["H", 0.528, 0.1589, 0.2346], ["H", 0.0296, 0.9218, 0.8682], ["H", 0.4439, 0.3828, 0.9031], ["H", 0.8913, 0.4285, 0.8952], ["H", 0.6031, 0.4257, 0.9142]]}, "definitions": "The barrier for holes is the channel's valence edge less the insulator's, and that for electrons is the insulator's conduction edge less the channel's. By our own rule, the glass's valence edge passes over one filled level for every 20 anions, which in oxides usually puts it 0.2 to 0.7 eV under the highest, and with nitrogen can put it further. Its conduction edge passes over up to as many empty levels that are spread over fewer than ten atoms.", "notes_on_the_results": {"why_null": "Most of this design's stacks have no gap, so charge can cross their interfaces and pin the line-up. The mean barriers are left null, as are those of each stack with no gap."}, "run_times": ["r²SCAN and HSE06 on the channel in our DFT code, 2 runs (3 to 12 atoms): 22 to 28 s each on 16 vCPUs (AMD EPYC, Intel Xeon).", "melt, quench and vibrations of the glass with PET-MAD, 6 runs (102 atoms): 2,215 to 2,663 s each on 4 vCPUs (AMD EPYC).", "r²SCAN relaxation of the glass in our DFT code, 5 runs (102 atoms): 178 to 888 s each on 16 vCPUs (AMD EPYC, Intel Xeon).", "levels of the glass in our DFT code, once with HSE06 and twice with dielectric-dependent PBE0, 5 runs (102 atoms): 378 to 586 s each on 16 vCPUs (AMD EPYC, Intel Xeon).", "r²SCAN relaxation of the glass in our DFT code, with no result: 641 s on 16 vCPUs (AMD EPYC).", "melt and quench of the film with PET-MAD, 16 runs (125 atoms): 1,751 to 2,594 s each on 4 vCPUs (AMD EPYC).", "relaxation of the sheet on the film with PET-MAD and D3, 16 runs (161 atoms): 197 to 983 s each on 4 vCPUs (AMD EPYC, Intel Xeon).", "r²SCAN+rVV10 relaxation of the stack in our DFT code, 16 runs (161 atoms): 87 to 239 s each on 16 vCPUs (AMD EPYC, Intel Xeon)."]}